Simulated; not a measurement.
{"series": "Gases splitting across Sc–O in amorphous Sc₂O₃", "what_changes": "the gas", "about": "These values are gathered from the members' own records, and the series may have further members that aren't given here. A pair of members is compared in the methods that have both. The methods disagree on it if two put it in opposite orders, each by more than any stated margin, and it's otherwise too close to tell if one is within that margin. Signs are counted likewise. A percentage is null where the mean size is within the margin. Agreement between methods doesn't show that they're right.", "quantities": [{"quantity": "the lowest energy of reaction, in eV", "methods_and_checks": ["Plane-wave PAW DFT in VASP 6.6.1, at Γ, in periodic amorphous cells with no surface, which a learned potential quenched or annealed and DFT relaxed. The learned potential PET-MAD searched the bonds, and r²SCAN+rVV10 repeated a few. The other methods are single points at its structures. A molecule H–Y splits across a bond M–X, to give M–Y and X–H. It reacts, with no second one to help it, and energies have no zero-point term. A top is a path's highest saddle, and its barrier counts from the lowest minimum found before it, inside the film. A lowest value is among the few bonds that DFT repeated, and a typical one is a mean over about three near the potential's median. Energies over the free gas include the strain of making room in a cell of fixed volume, which a surface would spare, and which can outweigh the bonds' own energies in a dense film or for a large molecule. At a metal, Y usually ends among several cations, of which M is only one and needn't be the nearest, so a film's different bonds can give much the same products. In a silicate X may have no second Si, so that the reaction there cuts no bridge between two Si. These reactions missed our thin check against measurements: the lowest energies of reaction were about 1.1 eV (530%) too low, the measured ones lay between our lowest and typical ones, and one of three orders was wrong. In small molecules all four functionals put such tops about 0.2 eV (15%) under CCSD(T)'s, so their agreement doesn't bound the error. A typical value is also unsure by about 0.2 eV (11 to 27%), from the choice of bonds. In films with a metal, a harder search moved values by up to 0.4 eV (about half their size), and a large molecule's typical ones by far more."], "members": [{"member": "H₂O", "note": "M and X stay bonded.", "r²SCAN+rVV10": -0.97, "r²SCAN": -0.69, "rev-vdW-DF2": -0.7, "PBE0-D3(BJ)": -0.93}, {"member": "HF", "note": "M and X stay bonded.", "r²SCAN+rVV10": -1.97, "r²SCAN": -1.76, "rev-vdW-DF2": -1.67, "PBE0-D3(BJ)": -1.85}], "agreement": {"margin": 0.1, "all methods": {"on_each_member's_sign": {"agree": 2, "disagree": 0}, "on_each_pair's_order": {"agree": 1, "disagree": 0}}, "r²SCAN against r²SCAN+rVV10": {"on_each_member's_sign": {"agree": 2, "disagree": 0}, "on_each_pair's_order": {"agree": 1, "disagree": 0}, "mean_difference": 0.245, "mean_absolute_difference_as_percent_of_the_mean_size": 16.7, "mean_absolute_difference_in_changes_between_members_as_percent_of_their_mean_size": 7.0}, "rev-vdW-DF2 against r²SCAN+rVV10": {"on_each_member's_sign": {"agree": 2, "disagree": 0}, "on_each_pair's_order": {"agree": 1, "disagree": 0}, "mean_difference": 0.285, "mean_absolute_difference_as_percent_of_the_mean_size": 19.4, "mean_absolute_difference_in_changes_between_members_as_percent_of_their_mean_size": 3.0}, "PBE0-D3(BJ) against r²SCAN+rVV10": {"on_each_member's_sign": {"agree": 2, "disagree": 0}, "on_each_pair's_order": {"agree": 1, "disagree": 0}, "mean_difference": 0.08, "mean_absolute_difference_as_percent_of_the_mean_size": 5.4, "mean_absolute_difference_in_changes_between_members_as_percent_of_their_mean_size": 8.0}}}, {"quantity": "a typical energy of reaction, in eV", "methods_and_checks": ["Plane-wave PAW DFT in VASP 6.6.1, at Γ, in periodic amorphous cells with no surface, which a learned potential quenched or annealed and DFT relaxed. The learned potential PET-MAD searched the bonds, and r²SCAN+rVV10 repeated a few. The other methods are single points at its structures. A molecule H–Y splits across a bond M–X, to give M–Y and X–H. It reacts, with no second one to help it, and energies have no zero-point term. A top is a path's highest saddle, and its barrier counts from the lowest minimum found before it, inside the film. A lowest value is among the few bonds that DFT repeated, and a typical one is a mean over about three near the potential's median. Energies over the free gas include the strain of making room in a cell of fixed volume, which a surface would spare, and which can outweigh the bonds' own energies in a dense film or for a large molecule. At a metal, Y usually ends among several cations, of which M is only one and needn't be the nearest, so a film's different bonds can give much the same products. In a silicate X may have no second Si, so that the reaction there cuts no bridge between two Si. These reactions missed our thin check against measurements: the lowest energies of reaction were about 1.1 eV (530%) too low, the measured ones lay between our lowest and typical ones, and one of three orders was wrong. In small molecules all four functionals put such tops about 0.2 eV (15%) under CCSD(T)'s, so their agreement doesn't bound the error. A typical value is also unsure by about 0.2 eV (11 to 27%), from the choice of bonds. In films with a metal, a harder search moved values by up to 0.4 eV (about half their size), and a large molecule's typical ones by far more."], "members": [{"member": "H₂O", "note": "It's over 3 bonds. The potential found a path of this reaction's own at only 4 of 24 random bonds. M and X stay bonded at 2 of them.", "r²SCAN+rVV10": 1.08, "r²SCAN": 1.34, "rev-vdW-DF2": 1.3, "PBE0-D3(BJ)": 1.05}, {"member": "HF", "note": "It's over 3 bonds. The potential found a path of this reaction's own at only 12 of 24 random bonds. M and X stay bonded at 3 of them. A doubt at one of them: With the gas taken from the path's start, the film relaxes to a form 0.71 eV over its first, so energies over the bare film may be too high by as much.", "r²SCAN+rVV10": -0.37, "r²SCAN": -0.17, "rev-vdW-DF2": -0.09, "PBE0-D3(BJ)": -0.23}], "agreement": {"margin": 0.1, "all methods": {"on_each_member's_sign": {"agree": 1, "disagree": 0, "too_close_to_tell": 1}, "on_each_pair's_order": {"agree": 1, "disagree": 0}}, "r²SCAN against r²SCAN+rVV10": {"on_each_member's_sign": {"agree": 2, "disagree": 0}, "on_each_pair's_order": {"agree": 1, "disagree": 0}, "mean_difference": 0.23, "mean_absolute_difference_as_percent_of_the_mean_size": 31.7, "mean_absolute_difference_in_changes_between_members_as_percent_of_their_mean_size": 4.1}, "rev-vdW-DF2 against r²SCAN+rVV10": {"on_each_member's_sign": {"agree": 1, "disagree": 0, "too_close_to_tell": 1}, "on_each_pair's_order": {"agree": 1, "disagree": 0}, "mean_difference": 0.25, "mean_absolute_difference_as_percent_of_the_mean_size": 34.5, "mean_absolute_difference_in_changes_between_members_as_percent_of_their_mean_size": 4.1}, "PBE0-D3(BJ) against r²SCAN+rVV10": {"on_each_member's_sign": {"agree": 2, "disagree": 0}, "on_each_pair's_order": {"agree": 1, "disagree": 0}, "mean_difference": 0.055, "mean_absolute_difference_as_percent_of_the_mean_size": 11.7, "mean_absolute_difference_in_changes_between_members_as_percent_of_their_mean_size": 11.7}}}]}